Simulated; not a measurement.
{"formula": "Rb2Li2SrF7", "space_group": "C2/m", "property": "magnetic ground state among collinear orders", "method": {"name": "r²SCAN", "program": "dft", "known_error": "On insulators without a U in our tests, it told rightly whether a magnet has a net moment or is an antiferromagnet in 124 of 135, missed measured ordered moments by 0.4 μB on average, and gave an order to 9 of 22 that really have none. Its competing phases and elements may have used any of our builds. Put on one zero, their energies agreed within 0.13 meV per atom in nine of ten, but about one magnetic run in fifty ended in another state."}, "notes": ["The moments are spins alone, and a site's is that within a sphere whose radius is about 0.4 of its atom's shortest bond.", "A label such as F1 counts that element's sites, in the structure's order.", "Where the moments lie on non-metals, the gap in r²SCAN can be far narrower than a hybrid functional's."], "caution": "Some of these results are doubtful; see the notes after them.", "values": {"magnetic_order": "ferromagnetic", "kind_of_order_is_decided_in_this_method": false, "net_moment_μB_per_formula_unit": 1.0, "magnetisation_T": 0.069, "site_moments_μB": {"F1": 0.43, "F3": 0.05, "F4": 0.21}, "list_of_orders_from_another_structure_or_filling": [{"order": "parallel spins (0.2 μB on only 1/5 of the F)", "energy_meV_per_magnetic_atom": 0}, {"order": "another order (0.2 μB on only 1/5 of the F)", "energy_meV_per_magnetic_atom": 0.7}, {"order": "spins opposed in 1/4 of the F–F pairs at 3.98 Å (0.2 μB on only 1/5 of the F)", "energy_meV_per_magnetic_atom": 8.7}, {"order": "spins opposed in all of the F–F pairs at 3.98 Å (0.3 μB on only 1/5 of the F)", "energy_meV_per_magnetic_atom": 11.6}]}, "structure": {"cell": {"a": 21.383, "b": 4.1, "c": 3.887, "beta": 97.53}, "sites": [["Rb", "4i", 0.1819, 0, 0.1952], ["Li", "4i", 0.4035, 0, 0.3841], ["Sr", "2a", 0, 0, 0], ["F", "2d", 0, 0.5, 0.5], ["F", "4i", 0.0808, 0, 0.6027], ["F", "4i", 0.3155, 0, 0.296], ["F", "4i", 0.4265, 0, 0.8851]], "relaxed_in": "r²SCAN", "starting_structure": "a calculated one from the Alexandria database"}, "ground_state": {"method": "r²SCAN", "program": "dft", "energy_above_hull_meV_per_atom": 42}, "notes_on_the_results": {"notes": ["By their coarse meshes of k-points, the list's energies can be several meV off.", "The runs in the list of orders had another structure, spin state or filling of the orbitals than the ground state, so their energies don't measure the coupling of its spins.", "The crystal's relaxation began in space group I4/mmm with 12 atoms in the primitive cell, and didn't keep that symmetry.", "The magnetic order is undecided, since the lowest states are too close to rank with confidence. One of them has opposed spins and no net moment, and the values are for another.", "This is the lowest state found from six collinear starts. The list's distances and energies, per magnetic atom, are from rougher runs with fewer k-points, on the structure to which parallel spins first relaxed. With the two compared states relaxed and with the full k-points, the best other state of short period (spins opposed in half of the pairs at 2.61 Å and half at 3.98 Å) lies 1.2 meV per magnetic atom higher. An order that turns over less often, as with two layers up and two down, or unevenly, as with one spin in four, lies closer to parallel spins, at +0.6 meV per magnetic atom with the full k-points, but isn't counted as the best other state. The list leaves out further states, from +12.8 up. The atoms that count as magnetic here are 2/7 of the F.", "Parallel spins gain 58 meV per magnetic atom by a distortion that changes the crystal's symmetry, to which an opposed order led, and the comparison allows for that."]}}